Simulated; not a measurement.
{"formula": "Cs2Ti(IO3)6", "space_group": "R-3", "property": "relaxed structure and formation energy", "method": {"name": "r²SCAN", "program": "our DFT code", "known_error": "On oxides and halides in our tests, it missed measured formation enthalpies by 0.07 eV per atom and volumes by 1% on average. Its competing phases and elements may have used any of our builds. Put on one zero, their energies agreed within 0.13 meV per atom in nine of ten, but about one magnetic run in fifty ended in another state."}, "notes": ["A learned potential took the relaxation's first steps, and DFT finished it. No distortion of lower symmetry was looked for, except any that an order of spins or orbitals brings, so the crystal may be unstable against one.", "The values with spin–orbit coupling rest on a further run, with no atom moved. All the others leave it out. In our tests on six compounds, our DFT code and VASP differed by 0.01 eV per atom on average in the coupling's effect on the formation energy.", "The hull is built from a list of measured and predicted phases of these elements, in the same method. Most of those were relaxed by a learned potential and then loosely by DFT, which in a few left the potential's cell as it was.", "In our tests the cohesive energies of 22 transition metals missed by 0.4 eV per atom on average, and a compound carries its elements' errors in proportion.", "A label such as O1 counts that element's sites, in the structure's order.", "Our list of phases has no other structure of this formula, so none was compared.", "In a wide-gap oxide of Ti, V, Nb, Ta, Mo or W, the gap in r²SCAN is typically 0 to 15% below the measured edge of absorption, by our tests."], "structure": {"cell": {"a": 11.715, "c": 11.699}, "sites": [["Cs", "6c", 0, 0, 0.3364], ["Ti", "3a", 0, 0, 0], ["I", "18f", 0.0244, 0.4061, 0.7741], ["O", "18f", 0.0359, 0.5736, 0.3623], ["O", "18f", 0.0468, 0.1492, 0.1016], ["O", "18f", 0.0554, 0.535, 0.1311]], "relaxed_in": "r²SCAN", "before_relaxation": {"source": "a measured one from the Crystallography Open Database", "space_group": "R-3", "cell": {"a": 11.673, "c": 11.64}, "sites": [["Cs", "6c", 0, 0, 0.3373], ["Ti", "3a", 0, 0, 0], ["I", "18f", 0.0248, 0.4064, 0.7733], ["O", "18f", 0.0346, 0.571, 0.3625], ["O", "18f", 0.0451, 0.1481, 0.1025], ["O", "18f", 0.0551, 0.5365, 0.1306]]}}, "values": {"formation_energy_eV_per_atom": -0.902, "energy_above_hull_meV_per_atom": 0, "cohesive_energy_eV_per_atom": 3.3, "band_gap_eV": 3.07, "gap_is_direct": false, "least_direct_gap_eV": 3.16, "density_g_per_cm3": 4.88, "volume_Å3_per_atom": 17.17, "magnetic_order": "none", "formation_energy_with_spin_orbit_eV_per_atom": -0.888, "band_gap_with_spin_orbit_eV": 3.05, "least_direct_gap_with_spin_orbit_eV": 3.14, "dimensions_of_bonding": 3, "is_polar": false, "nearest_neighbours_Å": {"I–O": 1.8, "Ti–O": 1.95, "Cs–O": 3.11}, "neighbours": {"Cs": "12 O (9 at 3.11 to 3.19 and 3 at 3.66 Å) [3 more O at 4.25 Å]", "Ti": "6 O at 1.95 Å [TiO₆ octahedron, angles 87 to 93°]", "I": "3 O (1 at 1.80, 1 at 1.81 and 1 at 1.86 Å) [IO₃ trigonal pyramid]", "O1": "1 I at 1.81 Å and 1 Cs at 3.11 Å", "O2": "1 I at 1.86 Å, 1 Ti at 1.95 Å (I–O–Ti 141°) and 1 Cs at 3.15 Å", "O3": "1 I at 1.80 Å and 2 Cs at 3.19 and 3.66 Å"}, "shortest_distances_of_other_pairs_Å": {"Cs–Cs": 3.83, "Cs–Ti": 3.93, "Cs–I": 4.03}, "lowest_mixture_of_other_formulas": [{"formula": "Cs2I4O11", "space_group": "P2_1/c", "share_of_atoms": 0.63, "formation_energy_eV_per_atom": -0.713, "structure_is_from": "the Materials Project"}, {"formula": "Ti(IO3)4", "space_group": "P-1", "share_of_atoms": 0.315, "formation_energy_eV_per_atom": -0.783, "structure_is_from": "OQMD"}, {"formula": "TiO2", "space_group": "I4_1/amd", "share_of_atoms": 0.056, "formation_energy_eV_per_atom": -3.326, "structure_is_from": "the Materials Project"}], "energy_above_that_mixture_meV_per_atom": -22}, "measured": ["Measured at an unlisted temperature: a = 11.673 Å and c = 11.640 Å (Chang et al., Journal of the American Chemical Society, 2009; COD 4104388). The relaxed volume is 1.2% larger. In the measured cell, the relaxed fractional coordinates put every atom within 0.03 Å of its measured place.", "Measured: volume 16.96 Å³/atom (296 K, diffraction)."], "notes_on_the_results": {"notes": ["Through its 6 O, Ti shares corners with 6 I. Through its 3 O, I shares a corner with 1 Ti. That count leaves out Cs.", "The formation energy is relative to bcc Cs, ω-Ti (lower in r²SCAN than its usual form), solid I₂ and O₂ molecules.", "The TiO₂ in the mixture lies 14 meV per atom below its usual form, which is in space group P4_2/mnm (COD 9001681).", "The relaxed crystal is itself among the listed phases, and the Materials Project or the COD lists a sample in its space group.", "No moments survive from a start with parallel spins.", "The band gap is indirect, from Γ to the zone-boundary point k = (0.5, 0.5, 0). The least direct gap lies at Γ. Here k is in the reciprocal axes of the conventional cell."]}, "run_times": {"relaxation_and_ground_state": ["Our DFT code, r²SCAN single point, 2 runs (27 atoms): 9 s (3×3×3 k-mesh, spin-polarised) and 12 s (100 k-points) on 16 vCPUs (AMD EPYC).", "Our DFT code, r²SCAN single point (27 atoms, 3×3×3 k-mesh): 11 s on 4 vCPUs (AMD EPYC).", "Our DFT code, r²SCAN relaxation (27 atoms, 3×3×3 k-mesh, 6 steps): 11 s on 16 vCPUs (AMD EPYC).", "Our DFT code, r²SCAN single point with band energies, 2 runs (27 atoms, 3×3×3 k-mesh): 7 s (bands at 10 k-points) and 10 s (bands at 27 k-points) on 16 vCPUs (AMD EPYC).", "Our DFT code, r²SCAN+SOC single point with band energies (27 atoms, 3×3×3 k-mesh, bands at 9 k-points): 19 s on 16 vCPUs (AMD EPYC).", "Together these used 19 vCPU-minutes."]}}